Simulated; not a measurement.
{"formula": "C14H15FN2O2S", "space_group": "P-1", "property": "Bader charges", "method": {"name": "r²SCAN+rVV10, with Bader's analysis of the density", "program": "our DFT code", "known_error": "In our tests on over 100 crystals, our DFT code's and VASP's mean charges of an element differed by 0.01 e in the median, and by about 0.3 e at most, in perchlorates, where our DFT code's match a calculation with all the electrons."}, "notes": ["Sites are numbered by element in the order of the structure's list, and are given only where an element's atoms differ by 0.05 e or more.", "A Bader charge is not an oxidation state: in a salt it's usually smaller, and in an alloy it also counts how the atoms share the space.", "Our own script averages the atoms' charges, and gives any maximum of the density on a bond between two like atoms of a non-metal or metalloid to those atoms.", "The remaining notes are on the crystal's structure and ground state.", "In a crystal of molecules, the gap in r²SCAN+rVV10 was typically 35 to 45% narrower than by G₀W₀ in our tests."], "values": {"mean_charges_e": {"C": 0.29, "H": 0.11, "O": -1.2, "N": -1.3, "S": -0.07, "F": -0.7}, "charges_of_unlike_sites_e": {"C1": 0.03, "C2": -0.02, "C3": 1.61, "C4": 0.39, "C5": 0.43, "C6": 0.82, "C7": 0.41, "C8": -0.03, "C9": -0.02, "C10": 0.01, "C11": -0.01, "C12": -0.03, "C13": 0.45, "C14": 0.0, "H1": 0.01, "H2": 0.47, "H3": 0.06, "H4": 0.03, "H5": 0.03, "H6": 0.05, "H7": 0.08, "H8": 0.09, "H9": 0.06, "H10": 0.05, "H11": 0.03, "H12": 0.51, "H13": 0.07, "H14": 0.07, "H15": 0.08, "O1": -1.15, "O2": -1.24}, "mean_basin_volumes_Å3": {"C": 9.1, "H": 5.9, "O": 15.1, "N": 13.2, "S": 31.4, "F": 15.3}}, "structure": {"cell": {"a": 7.214, "b": 9.26, "c": 11.159, "alpha": 69.22, "beta": 87.68, "gamma": 69.77}, "sites": [["C", "2i", 0.0163, 0.371, 0.1618], ["C", "2i", 0.0227, 0.7378, 0.3606], ["C", "2i", 0.128, 0.469, 0.1776], ["C", "2i", 0.1401, 0.2109, 0.1478], ["C", "2i", 0.1401, 0.6638, 0.2686], ["C", "2i", 0.175, 0.8146, 0.9003], ["C", "2i", 0.1825, 0.5907, 0.8339], ["C", "2i", 0.1829, 0.0876, 0.394], ["C", "2i", 0.2397, 0.0747, 0.2763], ["C", "2i", 0.275, 0.9612, 0.5096], ["C", "2i", 0.3288, 0.4435, 0.8143], ["C", "2i", 0.3907, 0.9315, 0.2755], ["C", "2i", 0.4247, 0.8229, 0.5044], ["C", "2i", 0.4848, 0.8044, 0.3898], ["H", "2i", 0.0198, 0.6411, 0.4514], ["H", "2i", 0.0874, 0.0738, 0.042], ["H", "2i", 0.0663, 0.1981, 0.3962], ["H", "2i", 0.0899, 0.8164, 0.3811], ["H", "2i", 0.1293, 0.1869, 0.6815], ["H", "2i", 0.1432, 0.758, 0.1763], ["H", "2i", 0.2343, 0.9699, 0.602], ["H", "2i", 0.2579, 0.2296, 0.0859], ["H", "2i", 0.2771, 0.3401, 0.8431], ["H", "2i", 0.2925, 0.5859, 0.3078], ["H", "2i", 0.3518, 0.4757, 0.712], ["H", "2i", 0.4181, 0.6638, 0.8496], ["H", "2i", 0.3954, 0.3061, 0.6087], ["H", "2i", 0.4353, 0.9191, 0.1847], ["H", "2i", 0.4711, 0.4072, 0.8672], ["O", "2i", 0.0408, 0.5623, 0.2467], ["O", "2i", 0.2892, 0.4621, 0.1361], ["N", "2i", 0.016, 0.1583, 0.0836], ["N", "2i", 0.2681, 0.6962, 0.8503], ["S", "2i", 0.3029, 0.9143, 0.9417], ["F", "2i", 0.4817, 0.2994, 0.3842]], "relaxed_in": "r²SCAN+rVV10", "starting_structure": "a measured one from the Crystallography Open Database"}, "ground_state": {"method": "r²SCAN+rVV10", "program": "our DFT code", "energy_above_hull_meV_per_atom": 204, "magnetic_order": "none"}, "notes_on_the_results": {"notes": ["The remaining notes are on the crystal's structure and ground state.", "Its volume ends 7% smaller than in the measured structure from which it began. The calculation leaves out thermal and zero-point expansion."]}, "run_times": {"this_property": ["Our DFT code, r²SCAN+rVV10 single point with Bader charges (70 atoms, 60 k-points): 80 s on 16 vCPUs (Intel Xeon)."]}}